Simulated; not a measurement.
{"formula": "Sr2WO5", "space_group": "Pnma", "property": "infrared spectrum", "method": {"name": "r²SCAN, from the harmonic vibrations at Γ and the Born charges", "program": "dft", "known_error": "In our tests of r²SCAN on 200 measured infrared and Raman lines of 41 crystals, half of the frequencies were within 1.6% and nine in ten within 7%, soft ones worst, but no intensity was compared with a measurement."}, "notes": ["By symmetry, the optical modes are 13Ag + 8B1g + 13B2g + 8B3g, seen in Raman spectra alone; 15B1u + 10B2u + 15B3u, seen in infrared spectra alone; and 11Au, seen in neither.", "The lines are at their harmonic, transverse frequencies, and a negative one is imaginary. Stability away from Γ wasn't calculated. Only some are described one by one, mostly the strongest. Intensities are areas, averaged over directions and for a mole of the formula as it's written. A relative one has the largest as 100, and is null where symmetry forbids the line. Brackets give the direction of the field that is absorbed. Only the main shares of the kinetic energy are given. A line with no motion named may still stretch bonds.", "The values leave out spin–orbit coupling.", "The remaining notes are on the crystal's structure and ground state.", "A real form can lie above another if it is made at high pressure or temperature. DFT can also misrank two forms, as r²SCAN puts rutile above anatase, and hcp Co above bcc.", "In a wide-gap oxide of Ti, V, Nb, Ta, Mo or W, the gap in r²SCAN is typically 0 to 15% below the measured edge of absorption, by our tests."], "caution": "Some of these results are doubtful; see the notes after them.", "values": {"infrared_active_lines": 40, "strongest_line_cm-1": null, "as_calculated_for_the_unstable_structure": {"strongest_line_cm-1": 67, "its_intensity_km_per_mol": 1229, "total_intensity_km_per_mol": 7940, "highest_polar_longitudinal_frequency_cm-1": 874, "lines": [{"frequency_cm-1": -74, "symmetry": "Au", "relative_intensity": null, "raman_active": false, "kinetic_energy": "O 97%"}, {"frequency_cm-1": -44, "symmetry": "B2u (∥ b)", "relative_intensity": 33, "raman_active": false, "kinetic_energy": "O 96%"}, {"frequency_cm-1": 67, "symmetry": "B2u (∥ b)", "relative_intensity": 100, "raman_active": false, "kinetic_energy": "O 77%, Sr 23%"}, {"frequency_cm-1": 319, "symmetry": "B3u (∥ a)", "relative_intensity": 75, "raman_active": false, "kinetic_energy": "O 78%"}, {"frequency_cm-1": 355, "symmetry": "B1u (∥ c)", "relative_intensity": 39, "raman_active": false, "kinetic_energy": "O 77%, W 20%"}, {"frequency_cm-1": 556, "symmetry": "B2u (∥ b)", "relative_intensity": 36, "raman_active": false, "kinetic_energy": "O 100%", "motion": "stretches W–O"}, {"frequency_cm-1": 620, "symmetry": "B1u (∥ c)", "relative_intensity": 70, "raman_active": false, "kinetic_energy": "O 97%", "motion": "stretches W–O"}, {"frequency_cm-1": 695, "symmetry": "B3u (∥ a)", "relative_intensity": 34, "raman_active": false, "kinetic_energy": "O 94%", "motion": "stretches W–O"}, {"frequency_cm-1": 700, "symmetry": "B2u (∥ b)", "relative_intensity": 54, "raman_active": false, "kinetic_energy": "O 93%", "motion": "stretches W–O"}, {"frequency_cm-1": 871, "symmetry": "B3u (∥ a)", "relative_intensity": 2, "raman_active": false, "kinetic_energy": "O 99%", "motion": "stretches W–O"}], "all_absorbing_lines_cm-1": [-44, 51, 64, 67, 72, 73, 81, 116, 125, 131, 142, 144, 154, 154, 168, 181, 189, 204, 286, 287, 288, 319, 332, 355, 391, 442, 452, 461, 471, 477, 556, 556, 570, 620, 695, 700, 729, 734, 868, 871], "their_relative_intensities": [33, 0, 15, 100, 3, 0, 0, 8, 8, 0, 13, 0, 1, 7, 4, 13, 5, 6, 0, 2, 6, 75, 31, 39, 1, 0, 1, 4, 8, 0, 24, 36, 33, 70, 34, 54, 11, 1, 2, 2]}}, "structure": {"cell": {"a": 7.209, "b": 5.548, "c": 10.945}, "sites": [["Sr", "4c", 0.0211, 0.25, 0.2166], ["Sr", "4c", 0.3172, 0.25, 0.9149], ["W", "4c", 0.3124, 0.25, 0.5644], ["O", "4a", 0, 0, 0], ["O", "4c", 0.2271, 0.25, 0.3955], ["O", "4c", 0.4594, 0.25, 0.7042], ["O", "8d", 0.1604, 0.0021, 0.61]], "relaxed_in": "r²SCAN", "starting_structure": "a calculated one from the Materials Project"}, "ground_state": {"method": "r²SCAN", "program": "dft", "energy_above_hull_meV_per_atom": 13, "magnetic_order": "none"}, "notes_on_the_results": {"notes": ["No line or strength counts as a value, since the structure is unstable.", "The Born charges, as means over directions and each element's atoms, are 2.65 for Sr, 6.78 for W and −2.42 for O.", "An imaginary frequency means that in r²SCAN the crystal would distort along that vibration. Moving the atoms along the vibration at 74i cm⁻¹ would lower the space group to P2_12_12_1.", "The remaining notes are on the crystal's structure and ground state.", "The crystal lies 13 meV per atom above another structure of this formula, one from our own calculations in space group C2/m."]}, "run_times": {"this_property": ["r²SCAN DFPT Γ-point phonons, permittivity and Born charges with their ground state (32 atoms, 24 k-points, 96-point k-mesh for the field's response in a reduced basis): 11 min on 16 vCPUs (AMD EPYC)."]}}